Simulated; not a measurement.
{"subject": "Segregation of Cu in place of Ni to the coincidence interface of NiAl(110) with N-terminated wurtzite AlN(000-1)", "series": ["Guests in place of Ni at the coincidence interface of NiAl(110) with N-terminated wurtzite AlN(000-1), in which the guest changes", "Cu in place of Ni at the interfaces of NiAl (CsCl type), in which the other material or the faces that meet changes"], "method": "Plane-wave PAW r²SCAN, at a cutoff of 510 eV, with no spin–orbit coupling, zero-point energy or entropy. The periodic cell has 196 sites and one guest for every 0.93 nm² of the interface, 8.1 Å from its images. Its size is fixed, and its second interface, whose atoms are held, is 14.2 Å away across the NiAl. The learned potential PET-MAD proposed forms at the interface from 66 starts. r²SCAN relaxed 6 of those forms, mostly the likeliest to be lowest. The perfect crystal, in a cell of 128 sites, was searched likewise. Throughout, the perfect crystal included, the guest replaces one Ni atom. It may prefer another sort of site, which isn't compared here. A guest beside a vacancy wasn't tried, and a large one may lie lower there. Nor was it tried on the sites of the AlN or inside that, where it may lie lower. Relaxations ran to 0.015 eV/Å, looser than the program's default, on 4 k-points with a Gaussian smearing of 0.25 eV. Each energy is a single point on 26 k-points, at a smearing of 0.15 eV, with a search for lower electronic states, extrapolated to no smearing. In those the program solves a few k-points and interpolates to the rest, which isn't its default, and the search's trials take a coarser mesh. The other cells' meshes are about as dense. The other methods are such single points on r²SCAN's lowest structures, scaled to their own volume of NiAl: PBEsol (480 eV, lengths × 0.9993) and RPBE (480 eV, lengths × 1.0186). Neighbours are an element's atoms up to 1.25 times as far as its nearest. A Bader charge is left out where the program warned that the basins are ill-defined. A segregation energy is a form's energy less that of the guest's lowest form in the perfect crystal, so a negative one means that the interface binds it. Whether the guest would dissolve or precipitate isn't tested.", "known_errors": "In our tests on 6 cases at interfaces, twice the area moved the lowest segregation energy by 0.04 eV on average (8% of the mean size, and at most 0.11 eV), and the change in the work of separation by 0.07 eV on average (8% of the mean size, and at most 0.18 eV). Harder searches on other potentials found a form over 0.05 eV lower, in the bulk or at the interface, in none of 20 random cases, and on the faces in 4 of 20. None of those tests had a compound wire or SiO2. ", "lab_check": "Too few measurements could be compared to pass or fail our segregation energies at interfaces. Against the only one, a loosely measured enthalpy at Al's interface with Al₂O₃, r²SCAN bound the guest too weakly, by 57% of the measured size.", "clean_interface": {"method": "r²SCAN", "surface_cells_of_wire_and_partner": [8, 11], "angle_between_their_shortest_lattice_vectors_deg": 12.4, "wire_strain_percent": 0, "partner_principal_strains_percent": [3.7, -2.7], "wire_thickness_A": 14.2, "partner_thickness_A": 10.3, "wire_atoms_in_a_full_layer": 16, "wire_atoms_added_at_the_interface": -4, "wires_outer_layers": [{"atoms": 12, "spacing_from_the_partners_first_layer_A": 1.84}], "pairs_across_the_interface": {"Al-Al": {"shortest_A": 2.65, "within_2.9_A": {"pairs_per_nm2": 6.5, "mean_A": 2.77}}, "Al-N": {"shortest_A": 1.88, "within_2.3_A": {"pairs_per_nm2": 7.5, "mean_A": 1.94}}, "Ni-Al": {"shortest_A": 2.72, "within_2.94_A": {"pairs_per_nm2": 5.4, "mean_A": 2.83}}, "Ni-N": {"shortest_A": 1.98, "within_2.34_A": {"pairs_per_nm2": 5.4, "mean_A": 2.03}}}, "work_of_separation_J_m2": 3.96, "parted_face": "The faces keep the interface's own arrangement or number of atoms, so they aren't both perfect.", "work_of_adhesion_against_a_perfect_face_J_m2": 3.44, "work_of_parting_one_layer_within_the_wire_J_m2": 3.42, "found_by": "learned potentials' searches over translations and the number of the wire's formula units, with the lowest forms relaxed in r²SCAN. The orientation and termination were chosen, and the interface was kept sharp.", "antisites": "The clean interface already has Ni on a site of the crystal's Al (2.8 Å from the plane). Sites here are named by their atoms in the clean cell. So a guest or vacancy in such an atom's place is really on the other sublattice, and its binding includes that antisite's removal, while the other element in its place restores the crystal's order."}, "in_the_perfect_crystal": [{"form": "in place of Ni", "r²SCAN": {"site_without_the_guest": {"neighbours": "8 Al at a mean 2.48 Å and 6 Ni at a mean 2.86 Å", "Voronoi_volume_A3": 11.7}, "guest_to_neighbours_A": {"Al": [2.51, 2.51, 2.51, 2.51, 2.51, 2.51, 2.51, 2.51], "Ni": [2.87, 2.87, 2.87, 2.87, 2.87, 2.87]}, "guest_Voronoi_volume_A3": 12.1, "largest_move_of_the_host_A": 0.03, "guest_Bader_charge_e": -1.46, "guest_Hirshfeld_moment_muB": 0.0}, "PBEsol": {"guest_Hirshfeld_moment_muB": 0.0}, "RPBE": {"guest_Hirshfeld_moment_muB": 0.0}}], "at_the_interface": [{"form": "in place of Ni, 0.9 Å from the plane (the roomiest site)", "such_places_per_nm2": 1.08, "r²SCAN": {"site_without_the_guest": {"neighbours": "1 N at a mean 1.98 Å, 6 Al at a mean 2.64 Å and 3 Ni at a mean 2.83 Å", "Voronoi_volume_A3": 13.5}, "guest_to_neighbours_A": {"N": [1.99], "Al": [2.39, 2.52, 2.69, 2.77, 2.89], "Ni": [2.68, 2.7, 3.0]}, "guest_Voronoi_volume_A3": 14.2, "largest_move_of_the_host_A": 0.13, "guest_Bader_charge_e": -0.45, "guest_Hirshfeld_moment_muB": 0.0, "segregation_energy_eV": -0.56}, "PBEsol": {"guest_Hirshfeld_moment_muB": 0.0}, "RPBE": {"guest_Hirshfeld_moment_muB": 0.0}}, {"form": "in place of Ni, 2.8 Å from the plane", "such_places_per_nm2": 1.08, "r²SCAN": {"site_without_the_guest": {"neighbours": "5 Al at a mean 2.64 Å and 7 Ni at a mean 2.49 Å", "Voronoi_volume_A3": 11.6}, "guest_to_neighbours_A": {"Ni": [2.45, 2.45, 2.48, 2.49, 2.5, 2.52, 2.57], "Al": [2.48, 2.63, 2.63, 2.85, 2.85, 3.0]}, "guest_Voronoi_volume_A3": 11.9, "largest_move_of_the_host_A": 0.09, "guest_Hirshfeld_moment_muB": 0.0, "segregation_energy_eV": -0.52}}, {"form": "in place of Ni, 1.0 Å from the plane", "such_places_per_nm2": 1.08, "r²SCAN": {"site_without_the_guest": {"neighbours": "1 N at a mean 1.99 Å, 6 Al at a mean 2.52 Å and 3 Ni at a mean 2.84 Å", "Voronoi_volume_A3": 13.1}, "guest_to_neighbours_A": {"N": [2.0], "Al": [2.45, 2.47, 2.52, 2.67, 2.67, 2.82, 2.99], "Ni": [2.57, 2.83, 2.98]}, "guest_Voronoi_volume_A3": 13.9, "largest_move_of_the_host_A": 0.13, "guest_Bader_charge_e": -0.67, "guest_Hirshfeld_moment_muB": 0.0, "segregation_energy_eV": -0.41}}, {"form": "in place of Ni, 1.0 Å from the plane (the tightest site)", "such_places_per_nm2": 1.08, "r²SCAN": {"site_without_the_guest": {"neighbours": "1 N at a mean 2.06 Å, 6 Al at a mean 2.52 Å and 3 Ni at a mean 2.63 Å", "Voronoi_volume_A3": 11.6}, "guest_to_neighbours_A": {"N": [2.09], "Al": [2.38, 2.41, 2.47, 2.58, 2.71, 2.85], "Ni": [2.41, 2.5, 2.89]}, "guest_Voronoi_volume_A3": 12.1, "largest_move_of_the_host_A": 0.13, "guest_Bader_charge_e": -0.79, "guest_Hirshfeld_moment_muB": 0.0, "segregation_energy_eV": -0.33}}, {"form": "in place of Ni, 0.9 Å from the plane", "such_places_per_nm2": 1.08, "r²SCAN": {"site_without_the_guest": {"neighbours": "1 N at a mean 1.99 Å, 7 Al at a mean 2.59 Å and 4 Ni at a mean 2.87 Å", "Voronoi_volume_A3": 12.1}, "guest_to_neighbours_A": {"N": [1.99], "Al": [2.4, 2.56, 2.6, 2.67, 2.7, 2.79, 2.89], "Ni": [2.6, 2.86, 2.89, 3.1]}, "guest_Voronoi_volume_A3": 12.7, "largest_move_of_the_host_A": 0.12, "guest_Bader_charge_e": -0.67, "guest_Hirshfeld_moment_muB": 0.0, "segregation_energy_eV": -0.29}}, {"form": "in place of Ni, 1.0 Å from the plane", "such_places_per_nm2": 1.08, "r²SCAN": {"site_without_the_guest": {"neighbours": "1 N at a mean 2.14 Å, 7 Al at a mean 2.53 Å and 3 Ni at a mean 2.78 Å", "Voronoi_volume_A3": 12.1}, "guest_to_neighbours_A": {"N": [2.15], "Al": [2.38, 2.4, 2.45, 2.51, 2.7, 2.74, 2.91], "Ni": [2.61, 2.63, 3.06]}, "guest_Voronoi_volume_A3": 12.6, "largest_move_of_the_host_A": 0.09, "guest_Bader_charge_e": -0.95, "guest_Hirshfeld_moment_muB": 0.0, "segregation_energy_eV": -0.27}}], "lowest_form": {"segregation_energy_eV": {"r²SCAN": -0.56, "PBEsol": -0.51, "RPBE": -0.53}, "agreement": "The methods agree on the sign. In r²SCAN, PBEsol and RPBE the interface binds the guest. They span 0.05 eV, or 9% of the largest."}, "cohesion": {"method": "The cell is parted between its two materials by 13 Å of vacuum, with a dipole correction, and relaxed. The change in the work of separation is the guest's energy on the faces less that in its lowest form at the interface (Rice and Wang's measure), so a positive one strengthens it and a negative one embrittles it. This is ideal brittle parting, with no plasticity, and it matters only as far as the guest gathers there. r²SCAN relaxed 8 of the potential's forms on the faces. The two materials stay joined at the cell's second interface.", "lab_check": "This sort missed its lab check, of the sign of a guest's effect on adhesion. With the guest in the lowest form that counted on either face, r²SCAN (in some cases r²SCAN+rVV10) had the right sign in 12 of 13 cases where it lowers a measured adhesion, and in 6 of 11 where it raises one (3 of 11 before we found values on oxides' faces unsound, and stopped counting them). With the guest kept on the wire's face those were 9 of 13 and 9 of 11. Most of the measurements are loose, and a bare face can be far more reactive than a real one.", "doubts": ["Some of these results are doubtful; see the notes after them."], "with_the_guest_on_the_face_of_the_wire": {"form": "in place of Ni, 2.0 Å beneath the outermost plane of the face of NiAl", "r²SCAN": {"site_without_the_guest": {"neighbours": "7 Ni at a mean 2.51 Å and 6 Al at a mean 2.75 Å", "Voronoi_volume_A3": 12.5}, "guest_to_neighbours_A": {"Ni": [2.45, 2.49, 2.5, 2.51, 2.53, 2.57, 2.58], "Al": [2.62, 2.7, 2.71, 2.84, 2.92, 2.93]}, "guest_Voronoi_volume_A3": 12.9, "largest_move_of_the_host_A": 0.1, "guest_Bader_charge_e": -0.19, "guest_Hirshfeld_moment_muB": 0.0, "change_in_work_function_eV": 0.01, "segregation_energy_eV": -0.64}, "PBEsol": {"guest_Hirshfeld_moment_muB": 0.0}, "RPBE": {"guest_Hirshfeld_moment_muB": 0.0}, "change_in_work_of_separation_eV_per_guest": {"r²SCAN": -0.08, "PBEsol": -0.1, "RPBE": -0.06}}, "with_the_guest_on_the_face_of_the_other_material": {"form": "1.2 Å beyond the outermost plane of the face of AlN, with one Ni site left empty on the other face", "r²SCAN": {"site_without_the_guest": {"neighbours": "6 Al at a mean 2.49 Å and 3 Ni at a mean 2.77 Å"}, "guest_to_neighbours_A": {"N": [1.97, 2.01, 2.2], "Al": [2.51, 2.54, 2.56]}, "largest_move_of_the_host_A": 0.44, "guest_Bader_charge_e": 0.81, "guest_Hirshfeld_moment_muB": 0.51, "change_in_work_function_eV": -0.48}, "PBEsol": {"guest_Hirshfeld_moment_muB": 0.45}, "RPBE": {"guest_Hirshfeld_moment_muB": 0.44}}, "notes_on_the_results": {"doubts": ["In r²SCAN, PBEsol and RPBE, on the faces, the cell without the guest is magnetic, and the guest can change its moments.", "The clean NiAl parts more easily within itself, so this isn't where the joint would break, and its own atoms may also gain by staying on the other face."]}}, "structure": {"about": "The lowest form at the interface, relaxed in r²SCAN, in Å, from the guest outwards. The interface is normal to z.", "cell": [[0.0, 8.099, 0.0], [-11.454, 0.0, 0.0], [0.233, -0.344, 24.457]], "atoms": "Cu 0.00 0.00 0.00; N 0.59 0.07 1.90; Al 1.31 0.06 -2.00; Al -1.59 0.03 -1.95; Ni -0.12 -2.01 -1.77; Al -1.61 -2.15 0.11; Ni -0.12 1.97 -1.83; Al -1.85 2.05 0.19; Al -0.72 1.26 2.50; Ni -3.00 0.04 -0.11; Al 0.26 -1.64 2.50; Al 1.43 -2.65 -0.01; Al 1.90 2.40 -0.12; N -2.47 0.89 1.79; N -1.48 -2.10 1.99; Al 2.35 0.50 2.30; N -0.50 3.02 1.89; Ni -0.23 3.70 -0.03; N 1.64 -2.81 1.88; Ni 2.68 -1.87 -1.87; N 2.60 2.28 1.67; Al -2.85 -0.89 2.43; Ni -0.22 0.06 -3.97; Ni 2.70 2.04 -2.22; Ni -3.08 -1.97 -1.83; N 3.78 -0.72 1.73; Ni -3.23 2.08 -1.86; Al 4.05 -1.49 0.01; Al 1.27 3.50 2.40; Al 1.21 -2.03 -3.89; Al 4.08 0.16 -2.06; N -0.77 1.25 4.37; Ni 1.32 4.04 -1.91; Al -1.64 -1.98 -3.89; Al 1.16 2.10 -4.00; N 0.28 -1.69 4.38; Al -1.66 2.07 -3.90; Al -1.66 4.05 -1.89; Ni 2.62 0.04 -4.04; Al 3.41 -2.45 2.47; N 2.37 0.51 4.24; Al -4.54 -1.86 0.05; Al -1.82 -3.86 2.49; Al 0.63 0.07 4.91; Al -4.59 0.08 -1.93; Ni -3.08 0.06 -3.93; Al -3.87 2.03 2.48; N -4.59 -1.40 1.90; Ni -3.32 3.98 0.00; N -2.85 -0.92 4.34; Al -5.08 2.07 -0.02; N -3.54 3.78 1.98; Al -1.48 -2.13 4.93; Al -2.51 0.81 4.95; Ni -0.22 4.09 -3.89; Al 4.40 2.73 2.28; N 1.32 3.46 4.30; Al -0.43 3.02 4.93; Al 3.88 -3.99 -1.91; Al 1.66 -2.89 4.92; Al 5.50 -0.18 2.36; Al 2.70 2.26 4.86; Al 4.05 -1.97 -3.98; N 3.40 -2.43 4.34; Ni 5.41 -1.89 -1.92; N -5.58 1.58 1.76; Al 1.18 0.05 -6.01; N -1.80 -3.89 4.39; Ni 5.37 2.18 -2.09; N -3.89 1.98 4.35; Al 4.09 2.07 -4.13; Al 3.73 -0.66 4.88; Al -1.67 0.05 -5.98; N 4.77 -3.60 1.88; Ni -0.24 -1.96 -5.95; Al -4.51 -1.97 -3.93; Ni 2.63 4.08 -4.02; Ni -0.26 2.07 -6.00; Al -4.94 -3.18 2.47; Al -4.53 2.08 -3.98; Al -4.64 -3.95 -1.94; Ni 5.29 -3.63 -0.03; Ni -3.09 4.10 -3.89; N 4.42 2.71 4.24; Ni 2.60 -1.97 -5.96; Ni 5.53 0.02 -4.00; N 0.61 0.10 6.82; Al -4.61 -1.40 4.89; Ni 2.61 2.06 -6.06; N 5.47 -0.21 4.27; Ni -3.07 -1.99 -5.96; Ni -3.07 2.08 -5.99; Al -3.56 3.75 4.93; Al 4.09 0.04 -6.02; N -1.48 -2.11 6.83; N -4.94 -3.17 4.36; N -2.52 0.84 6.84; Al 1.18 4.10 -6.00; Al -1.64 4.10 -5.94; N -0.44 3.03 6.81; Al -4.50 0.04 -6.00; Al 0.28 -1.67 7.39; N 1.66 -2.87 6.81; Al -0.77 1.28 7.43; Al -5.65 1.54 4.88; N 2.69 2.28 6.77; Al 4.77 -3.64 4.89; N 3.72 -0.65 6.78; Al 2.35 0.54 7.41; Ni 5.47 -3.98 -3.97; Al -2.87 -0.93 7.37; Ni -0.24 0.05 -8.03; Al 1.31 3.47 7.36; Al 1.20 -1.98 -7.99; N -4.62 -1.38 6.79; Al 4.06 4.10 -6.02; Al 1.20 2.07 -8.03; Ni 5.53 -2.01 -5.97; Al -1.66 -1.98 -7.99; Al -1.66 2.07 -8.01; Ni 2.65 0.05 -8.01; Ni 5.55 2.07 -6.06; Al 3.41 -2.41 7.39; Al -4.50 4.10 -5.96; Al -1.82 -3.88 7.39; N -3.57 3.77 6.82; Al -3.91 2.02 7.41; Ni -3.09 0.05 -8.05; N -5.65 1.56 6.78; Ni -0.23 4.09 -8.03; Al 4.43 2.74 7.37; N 4.77 -3.61 6.79; Al 5.46 -0.20 7.35; Al 4.07 -1.98 -7.98; Al 4.08 2.07 -8.03; Al -4.51 -1.98 -7.98; Ni 2.64 4.09 -8.05; Al -4.50 2.07 -8.03; Al -4.95 -3.14 7.40; N 0.30 -1.71 9.29; N -0.77 1.26 9.35; Ni -3.08 4.10 -7.98; N 2.35 0.52 9.32; N -2.87 -0.96 9.25; Ni 5.53 0.05 -8.06; N 1.30 3.44 9.24; Al 0.62 0.04 9.99; Al 1.23 0.04 -10.04; Al -1.48 -2.13 9.79; Ni -0.21 -1.97 -10.00; N 3.42 -2.44 9.31; Al -1.68 0.05 -10.07; Ni -0.23 2.07 -10.01; N -1.83 -3.90 9.28; Al -2.53 0.77 9.91; N -3.91 1.99 9.32; Al -0.44 3.04 9.94; Al 1.67 -2.95 9.86; Al 2.69 2.30 9.89; Ni 2.67 -1.98 -9.98; Ni 5.51 4.10 -8.00; Ni 2.66 2.05 -10.04; N 4.44 2.70 9.26; Al 3.73 -0.67 9.96; Ni -3.11 -1.97 -10.00; Ni -3.10 2.10 -10.01; N 5.45 -0.22 9.24; Al 4.11 0.05 -10.08; Al 1.22 4.09 -10.08; Al -4.62 -1.37 9.86; Al -1.66 4.10 -10.05; N -4.94 -3.16 9.31; Al -4.53 0.06 -10.12; Al -3.57 3.75 9.98; Al 5.80 1.51 9.85; Ni 5.50 -1.99 -9.97; Al 4.06 4.09 -10.08; Al 4.78 -3.67 9.95; Ni 5.51 2.09 -10.04; Al -4.53 4.10 -10.04; Ni -0.19 0.06 -12.02; Al 1.23 -1.97 -11.97; Al -1.65 -1.97 -11.96; Al 1.19 2.06 -12.02; Al -1.65 2.09 -12.04; Ni 2.70 0.02 -12.05; Ni -3.08 0.07 -12.20; Ni -0.24 4.09 -12.10; Al 4.08 -1.98 -12.02; Al 4.08 2.07 -12.05; Al -4.53 -1.98 -12.00; Al -4.49 2.10 -12.08; Ni 2.87 3.71 12.22; Ni -3.14 4.12 -12.03; Ni 5.77 -0.28 12.15; Ni 5.47 4.11 -12.09"}, "run_times": ["relaxations with the learned potential PET-MAD, which propose the guest's sites, 3 runs (128 to 196 atoms): 53 to 252 s each on 16 vCPUs (AMD EPYC).", "r²SCAN relaxation, 10 runs (128 to 196 atoms): 106 to 474 s each on 8 vCPUs (AMD EPYC, Intel Xeon).", "r²SCAN single point, with a search for lower electronic states, in the DFT code (128 atoms): 36 s on one H200.", "r²SCAN single point, with a search for lower electronic states, in the DFT code, 7 runs (128 to 196 atoms): 411 to 1,747 s each on 16 vCPUs (AMD EPYC, AMD EPYC 9755, Intel Xeon, Intel Xeon 6975P-C).", "PBEsol stresses of the perfect crystal, for its lattice, in the DFT code (2 atoms): 5 s on 16 vCPUs (AMD EPYC).", "PBEsol single point, with a search for lower electronic states, in the DFT code, 2 runs (128 to 196 atoms): 263 to 630 s each on 16 vCPUs (AMD EPYC 9755, Intel Xeon).", "PBEsol single point, with a search for lower electronic states, in the DFT code (128 atoms): 19 s on one H200.", "RPBE stresses of the perfect crystal, for its lattice, in the DFT code (2 atoms): 7 s on 16 vCPUs (AMD EPYC).", "RPBE single point, with a search for lower electronic states, in the DFT code, 2 runs (128 to 196 atoms): 138 to 985 s each on 16 vCPUs (AMD EPYC 9755, Intel Xeon).", "RPBE single point, with a search for lower electronic states, in the DFT code, 5 runs (128 to 196 atoms): 23 to 125 s each on one H100.", "r²SCAN single point, with a search for lower electronic states, in the DFT code, 4 runs (196 atoms): 52 to 179 s each on one H100.", "PBEsol single point, with a search for lower electronic states, in the DFT code, 4 runs (196 atoms): 24 to 115 s each on one H100.", "r²SCAN relaxation (196 atoms): 31 s on one H100.", "r²SCAN relaxation, 9 runs (196 atoms): 474 to 3,964 s each on 16 vCPUs (AMD EPYC, AMD EPYC 9755, Intel Xeon, Intel Xeon 6975P-C)."]}